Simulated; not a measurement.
{"formula": "VMnRh2", "space_group": "P4/mmm", "property": "magnetic ground state among collinear orders", "method": {"name": "r²SCAN", "program": "dft", "known_error": "On metals of V to Ni other than oxides and halides in our tests, it told rightly whether a magnet has a net moment or is an antiferromagnet in 82 of 96, made strong magnets' net moments 14% too large on average, and gave moments to 13 of 22 that have no magnetic order. Its competing phases and elements may have used any of our builds. Put on one zero, their energies agreed within 0.13 meV per atom in nine of ten, but about one magnetic run in fifty ended in another state."}, "notes": ["The moments are spins alone, and a site's is that within a sphere whose radius is about 0.4 of its atom's shortest bond.", "Moments that are too large can reverse the polarisation's sign, as they do in iron.", "In our tests r²SCAN made most magnetic metals' net moments too large, a few by over half. A weak moment can be several times too large, and even a large one may not be real."], "caution": "Some of these results are doubtful; see the notes after them.", "values": {"magnetic_order": "ferrimagnetic", "kind_of_order_is_decided_in_this_method": true, "net_moment_μB_per_formula_unit": 2.57, "magnetisation_T": 0.55, "site_moments_μB": {"V": -1.33, "Mn": 3.6, "Rh": 0.18}, "spin_polarisation_at_fermi_level_percent": -7, "list_of_orders": [{"order": "the ground state's order (spins opposed in all of the Mn–V pairs at 2.76 Å, none of the V–V pairs at 3.57 Å, none of the Mn–Mn pairs at 3.57 Å and none of the V–V pairs at 3.91 Å)", "energy_meV_per_magnetic_atom": 0}, {"order": "spins opposed in half of the Mn–V pairs at 2.76 Å, none of the V–V pairs at 3.57 Å, none of the Mn–Mn pairs at 3.57 Å and half of the V–V pairs at 3.91 Å (1.0 μB on V)", "energy_meV_per_magnetic_atom": 50}, {"order": "spins opposed in half of the Mn–V pairs at 2.76 Å, none of the V–V pairs at 3.57 Å, none of the Mn–Mn pairs at 3.57 Å and all of the V–V pairs at 3.91 Å (0.8 μB on V)", "energy_meV_per_magnetic_atom": 58}]}, "structure": {"cell": {"a": 3.91, "c": 3.568}, "sites": [["V", "1a", 0, 0, 0], ["Mn", "1c", 0.5, 0.5, 0], ["Rh", "2e", 0, 0.5, 0.5]], "relaxed_in": "r²SCAN", "starting_structure": "a calculated one from the Open Quantum Materials Database"}, "ground_state": {"method": "r²SCAN", "program": "dft", "energy_above_hull_meV_per_atom": 60}, "notes_on_the_results": {"notes": ["By their coarse meshes of k-points, the list's energies can be several meV off.", "The polarisation is averaged over about 0.1 eV, and is negative since it favours the minority spin.", "Spins are opposed in all of the Mn–V pairs at 2.76 Å and in none of the Mn–Mn pairs at 3.57 Å.", "This is the lowest state found from nine collinear starts. The list's distances and energies, per V or Mn atom, are from rougher runs with fewer k-points, on the structure relaxed from parallel spins. Some spins of a parallel start turned over by themselves, so there is no relaxed parallel state to compare with. The list leaves out further states, from +81 up."]}}